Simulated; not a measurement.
{"formula": "LaY3O6", "space_group": "C2", "property": "point defect", "of": {"defect": "interstitial H"}, "method": {"name": "HSE06 supercell at one k-point, with the atoms held where r²SCAN left them after a search in PBEsol, and corrected for its size", "program": "VASP 6.6.1, with our DFT code for the band gap and the permittivities, and pydefect 0.10.1 for the correction", "known_error": "Hydrogen's levels were 0.09 eV from measured ones on average in eight semiconductors, though in wide gaps it came out deep where a shallow state is also seen."}, "notes": ["Charges from +1 to −1 were calculated, in a supercell of 80 atoms whose images lie 10.8 Å apart. There, at one mean-value k-point, away from Γ, VASP relaxed eleven defect structures with PBEsol, and then, with r²SCAN, the best at each charge that the defect held. A relaxation stops, often at its first step in the second functional, once it is predicted to gain under 4 meV more in the first or 8 meV in the second, and that gain is counted. One that runs out of steps may have up to 50 meV left. The size correction (after Kumagai and Oba) uses a static permittivity of 14.0 to 14.2 by axis.", "Only its likeliest places were calculated, so a lower one may have been missed. Only the nearest neighbours are listed, so longer bonds may be left out.", "The remaining notes are on the crystal's structure and ground state.", "The gap in r²SCAN is typically 20 to 30% too narrow, by our tests."], "caution": "Some of these results are doubtful; see the notes after them.", "structure": {"cell": {"a": 15.293, "b": 10.789, "c": 10.785, "beta": 134.85}, "sites": [["La", "2a", 0, 0, 0], ["La", "2a", 0, 0.4939, 0], ["La", "4c", 0.03, 0.7764, 0.2831], ["Y", "2b", 0, 0.0609, 0.5], ["Y", "2b", 0, 0.5543, 0.5], ["Y", "4c", 0.0344, 0.2758, 0.7812], ["Y", "4c", 0.2415, 0.2789, 0.7386], ["Y", "4c", 0.2485, 0.5261, 0.9667], ["Y", "4c", 0.2487, 0.0262, 0.5339], ["Y", "4c", 0.2497, 0.2742, 0.249], ["O", "4c", 0.1056, 0.4049, 0.7045], ["O", "4c", 0.114, 0.1517, 0.0087], ["O", "4c", 0.1152, 0.1755, 0.4747], ["O", "4c", 0.1156, 0.9096, 0.5266], ["O", "4c", 0.1232, 0.3699, 0.2684], ["O", "4c", 0.1227, 0.6482, 0.2189], ["O", "4c", 0.123, 0.6698, 0.7568], ["O", "4c", 0.1317, 0.8761, 0.993], ["O", "4c", 0.1519, 0.1361, 0.7811], ["O", "4c", 0.1534, 0.6302, 0.5256], ["O", "4c", 0.1565, 0.4112, 0.0219], ["O", "4c", 0.1591, 0.9171, 0.2917]], "relaxed_in": "r²SCAN", "starting_structure": "a guess, made by putting other elements into another crystal's structure, and relaxing or resizing it with learned potentials"}, "values": {"host_band_gap_eV": 5.19, "stable_charges": null, "transition_levels": [{"charges": "+1/-1", "above_valence_band_eV": null, "below_conduction_band_eV": null}]}, "ground_state": {"method": "r²SCAN", "program": "our DFT code", "energy_above_hull_meV_per_atom": 22, "magnetic_order": "none"}, "notes_on_the_results": {"notes": ["VASP then ran HSE06 on two of the defect's structures and on the perfect cell, with the atoms held. Those are the states that were stable in r²SCAN or might become so, and the hybrid hasn't tested any other charge. The valence-band top is the perfect cell's highest level, moved by r²SCAN's step from its k-point to the true top, and the gap of 5.2 eV is HSE06's by our DFT code.", "As the Fermi level rises through the gap, the defect's charge seems to go from +1 to −1. (+1/−1) isn't settled: at a charge of 0, the search for a trapped electron found only one that has at most a quarter of its orbital on any one atom, and whose depth this method can't give. Such a carrier can still be a small polaron that one atom shares with its neighbours. By r²SCAN or r²SCAN+rVV10, with the self-interaction taken out, most that we examined had over two thirds of their orbital on seven atoms. Whatever that state's energy, the charges +1 and −1 cross 3.27 eV above the valence-band top and 1.92 eV below the conduction-band bottom, so the donor level is at least that deep. The charge of −1 may not be stable at all, since the state at a charge of 0 may lie lower.", "Counting from the valence-band top, the study from r²SCAN's energies, in the same gap, has (+1/−1) unsettled at 3.17 eV.", "At a charge of +1, it has 1 O at 0.99 Å. At a charge of −1, it has 2 Y at 2.30 to 2.38 Å, 2 La at 2.42 Å and 6 O at 2.59 to 2.73 Å.", "Much of the conduction-band bottom lies on La, whose 4f levels r²SCAN misplaces, so the defect's levels are less sure than usual.", "HSE06 often makes so wide a gap too narrow, by a few tenths of an eV or, in the widest, by over 2 eV, so levels may lie further from one edge or both than is given, and one just inside the true gap may be missed."]}, "run_times": {"this_property": ["Our DFT code, r²SCAN single point (40 atoms, 24 k-points): 25 s on 16 vCPUs (Intel Xeon).", "Our DFT code, HSE06 single point with band energies (40 atoms, 2×2×2 k-mesh, bands at 1 k-point): 6.3 min on 16 vCPUs (Intel Xeon).", "Our DFT code, r²SCAN single point with band energies (40 atoms, 3×3×3 k-mesh, bands at 4 k-points): 33 s on 16 vCPUs (Intel Xeon).", "Our DFT code, r²SCAN DFPT Γ-point phonons, permittivity and Born charges with their ground state (40 atoms, 24 k-points, further k-points of its own for the field's response): 4.6 min on 16 vCPUs (AMD EPYC).", "pydefect, finite-size charge corrections, 21 runs: 2 to 4 s each on 4 vCPUs, summing to 61 s.", "Its runs, timed or not, include those on the perfect crystal, and the semilocal search for the defect's structures."]}}